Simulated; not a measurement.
{"formula": "Cu2Ge", "space_group": "I4/mmm", "property": "Bader charges", "method": {"name": "r²SCAN, with Bader's analysis of the density", "program": "our DFT code", "known_error": "In our tests on over 100 crystals, our DFT code's and VASP's mean charges of an element differed by 0.01 e in the median, and by about 0.3 e at most, in perchlorates, where our DFT code's match a calculation with all the electrons."}, "notes": ["A Bader charge is not an oxidation state: in a salt it's usually smaller, and in an alloy it also counts how the atoms share the space.", "Our own script averages the atoms' charges, and gives any maximum of the density on a bond between two like atoms of a non-metal or metalloid to those atoms.", "Electrons between the atoms, as in an electride, count as an atom's unless the density has a maximum there."], "caution": "The crystal's structure or ground state is in some doubt; see the notes after the results.", "values": {"mean_charges_e": {"Cu": 0.03, "Ge": -0.05}, "mean_basin_volumes_Å3": {"Cu": 12.1, "Ge": 15.4}}, "structure": {"cell": {"a": 3.237, "c": 7.543}, "sites": [["Cu", "4e", 0, 0, 0.3301], ["Ge", "2a", 0, 0, 0]], "relaxed_in": "r²SCAN", "starting_structure": "a calculated one from the Alexandria database"}, "ground_state": {"method": "r²SCAN", "program": "our DFT code", "energy_above_hull_meV_per_atom": 116, "magnetic_order": "none"}, "notes_on_the_results": {"notes": ["The remaining notes are on the crystal's structure and ground state.", "Another structure of this formula, one from Alexandria in space group P4/nmm, lies 35 meV per atom below the crystal."]}, "run_times": {"this_property": ["Our DFT code, r²SCAN single point with Bader charges (3 atoms, 5,400 k-points): 19 s on 4 vCPUs (AMD EPYC)."]}}